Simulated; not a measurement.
{"formula": "C7H4FO5PZn2", "space_group": "P2_1/c", "property": "electric field gradients and quadrupole couplings", "method": {"name": "r²SCAN+rVV10", "program": "dft", "known_error": "In our tests on 74 crystals, 83 quadrupole couplings of various elements lay typically 10% from the measured ones, and within 25% four times in five, though small ones can be far off."}, "notes": ["The gradients are for atoms at rest. Vzz is the tensor's principal value of largest size. A coupling is the size of eQVzz/h, for the isotope's tabulated quadrupole moment Q (Stone, IAEA, INDC(NDS)-0833, 2021). A site's number counts its element's sites in the structure's order.", "Our tests had no ²H. Where water or a CH₃, NH₃ or NH₄ group turns, a measured coupling is an average, and can be far smaller.", "The remaining notes are on the crystal's structure and ground state.", "The gap in r²SCAN+rVV10 is typically 20 to 30% too narrow, by our tests."], "caution": "Some of these results are doubtful; see the notes after them.", "structure": {"cell": {"a": 5.722, "b": 19.271, "c": 8.257, "beta": 100.92}, "sites": [["Zn", "4e", 0.1539, 0.0051, 0.3616], ["Zn", "4e", 0.2447, 0.0281, 0.9607], ["H", "4e", 0.0731, 0.1405, 0.4247], ["H", "4e", 0.1971, 0.2374, 0.9157], ["H", "4e", 0.3736, 0.1949, 0.1639], ["H", "4e", 0.499, 0.6815, 0.8402], ["C", "4e", 0.0168, 0.2473, 0.3622], ["C", "4e", 0.0674, 0.6287, 0.7121], ["C", "4e", 0.0538, 0.6786, 0.1342], ["C", "4e", 0.1437, 0.7024, 0.7114], ["C", "4e", 0.2853, 0.6594, 0.2062], ["C", "4e", 0.3761, 0.7213, 0.7838], ["C", "4e", 0.4457, 0.7098, 0.2815], ["P", "4e", 0.3838, 0.5715, 0.1947], ["O", "4e", 0.1496, 0.1145, 0.8444], ["O", "4e", 0.173, 0.5293, 0.0997], ["O", "4e", 0.2242, 0.5844, 0.7699], ["O", "4e", 0.4069, 0.0721, 0.3929], ["O", "4e", 0.4539, 0.5406, 0.371], ["F", "4e", 0.0275, 0.0411, 0.1222]], "relaxed_in": "r²SCAN+rVV10", "starting_structure": "a measured one from the Crystallography Open Database"}, "values": {"sites": {"Zn1": {"Vzz_1e21_V_per_m2": -2.5, "asymmetry": 0.77, "Vzz_axis": "towards a neighbouring O", "isotope": "67Zn", "quadrupole_coupling_size_MHz": 7.39, "highest_NQR_line_MHz": 2.03}, "Zn2": {"Vzz_1e21_V_per_m2": -3.35, "asymmetry": 0.59, "Vzz_axis": "at 40° to its shortest bond (to O)", "isotope": "67Zn", "quadrupole_coupling_size_MHz": 9.89, "highest_NQR_line_MHz": 2.8}, "H1": {"Vzz_1e21_V_per_m2": 2.86, "asymmetry": 0.07, "isotope": "2H", "quadrupole_coupling_size_MHz": 0.197, "highest_NQR_line_MHz": 0.152}, "H2": {"Vzz_1e21_V_per_m2": 2.87, "asymmetry": 0.04, "isotope": "2H", "quadrupole_coupling_size_MHz": 0.199, "highest_NQR_line_MHz": 0.151}, "H3": {"Vzz_1e21_V_per_m2": 2.83, "asymmetry": 0.08, "isotope": "2H", "quadrupole_coupling_size_MHz": 0.195, "highest_NQR_line_MHz": 0.15}, "H4": {"Vzz_1e21_V_per_m2": 2.82, "asymmetry": 0.05, "isotope": "2H", "quadrupole_coupling_size_MHz": 0.195, "highest_NQR_line_MHz": 0.149}, "C1": {"Vzz_1e21_V_per_m2": 3.4, "asymmetry": 0.07}, "C2": {"Vzz_1e21_V_per_m2": 3.89, "asymmetry": 0.53}, "C3": {"Vzz_1e21_V_per_m2": 3.17, "asymmetry": 0.13}, "C4": {"Vzz_1e21_V_per_m2": 2.44, "asymmetry": 0.61}, "C5": {"Vzz_1e21_V_per_m2": 2.58, "asymmetry": 0.32}, "C6": {"Vzz_1e21_V_per_m2": 3.46, "asymmetry": 0.1}, "C7": {"Vzz_1e21_V_per_m2": 3.0, "asymmetry": 0.09}, "P": {"Vzz_1e21_V_per_m2": -2.87, "asymmetry": 0.77}, "O1": {"Vzz_1e21_V_per_m2": -11.7, "asymmetry": 0.91, "isotope": "17O", "quadrupole_coupling_size_MHz": 7.21, "highest_NQR_line_MHz": 1.94}, "O2": {"Vzz_1e21_V_per_m2": 8.66, "asymmetry": 0.61, "isotope": "17O", "quadrupole_coupling_size_MHz": 5.36, "highest_NQR_line_MHz": 1.51}, "O3": {"Vzz_1e21_V_per_m2": -11.9, "asymmetry": 0.79, "isotope": "17O", "quadrupole_coupling_size_MHz": 7.35, "highest_NQR_line_MHz": 2.01}, "O4": {"Vzz_1e21_V_per_m2": 8.76, "asymmetry": 0.38, "isotope": "17O", "quadrupole_coupling_size_MHz": 5.42, "highest_NQR_line_MHz": 1.58}, "O5": {"Vzz_1e21_V_per_m2": 8.95, "asymmetry": 0.64, "isotope": "17O", "quadrupole_coupling_size_MHz": 5.54, "highest_NQR_line_MHz": 1.56}, "F": {"Vzz_1e21_V_per_m2": -4.4, "asymmetry": 0.6}}}, "ground_state": {"method": "r²SCAN+rVV10", "program": "dft", "energy_above_hull_meV_per_atom": 172, "magnetic_order": "none"}, "notes_on_the_results": {"notes": ["Where the asymmetry is near 1, Vzz's sign and axis say little."]}, "run_times": {"this_property": ["r²SCAN+rVV10 single point with electric field gradients (80 atoms, 56 k-points): 50 s on 16 vCPUs (AMD EPYC)."]}}